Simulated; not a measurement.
{"formula": "Ba2MgZn2", "space_group": "C2/c", "property": "plasma frequency and Fermi velocity", "method": {"name": "r²SCAN", "program": "The DFT code and BoltzTraP2 26.3.1", "known_error": "In our tests on 28 metals, its plasma frequencies missed the measured ones by 13% in the median and were mostly too high, most of all in the magnets Fe and FeSn, at 1.7 and 2.6 times the measured."}, "notes": ["BoltzTraP2 interpolated the bands from 11545 irreducible k-points. The sums over the Fermi surface are at 300 K, without spin–orbit coupling. The plasma frequency is Drude's, unscreened. All electrons are taken to have one mean free path λ, which isn't calculated. Correlations that make electrons heavier are left out."], "values": {"plasma_frequency_eV": 2.48, "rms_fermi_velocity_1e5_m_per_s": 2.77, "resistivity_times_mean_free_path_1e-16_ohm_m2": 24.5, "lowest_plasma_frequency_eV": 2.22, "highest_plasma_frequency_eV": 2.79, "resistivity_times_mean_free_path_along_best_axis_1e-16_ohm_m2": 19.7, "resistivity_times_mean_free_path_along_worst_axis_1e-16_ohm_m2": 29.6}, "structure": {"cell": {"a": 11.152, "b": 6.505, "c": 9.271, "beta": 104.22}, "sites": [["Ba", "8f", 0.1436, 0.1617, 0.1413], ["Mg", "4e", 0, 0.6269, 0.25], ["Zn", "8f", 0.1501, 0.3487, 0.4993]], "relaxed_in": "r²SCAN", "starting_structure": "a calculated one from the Alexandria database"}, "ground_state": {"method": "r²SCAN", "program": "dft", "energy_above_hull_meV_per_atom": 36, "magnetic_order": "none"}, "notes_on_the_results": {"notes": ["The plasma frequency is 2.79 eV at 4° from [10−1], 2.38 at 7° from [101] and 2.22 along b, with a root mean square of 2.48. On their own k-mesh, these sums have 0.99 states per eV and atom at the Fermi level.", "The resistivity times λ is 19.7 × 10⁻¹⁶ Ω m² at 2° from [10−1], 26.4 at 9° from [101] and 29.6 along b, with a harmonic mean of 24.5."]}, "run_times": {"this_property": ["r²SCAN single point with band energies, 16 runs (10 atoms, 144 k-points): from 13 s (bands at 72 k-points) to 85 s (bands at 2,309 k-points) on 16 vCPUs (AMD EPYC), summing to 11 min.", "BoltzTraP2, band interpolation and Boltzmann transport, 4 runs (10 atoms, 7 bands): from 2 s (72 irreducible k-points) to 7 s (1,272 irreducible k-points) on 4 vCPUs (AMD EPYC), summing to 15 s.", "BoltzTraP2, band interpolation and Boltzmann transport, 2 runs (10 atoms, 7 bands): 36 s (3,701 irreducible k-points) and 7.2 min (11,545 irreducible k-points) on 32 vCPUs (Intel Xeon).", "Together these used 7.2 vCPU-hours."]}}